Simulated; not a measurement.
{"title": "The residual resistivity of AuAl2 (fluorite) with a long-range order of 0.00", "composition, at.%": {"Al": 66.7, "Au": 33.3}, "the perfect crystal": "AuAl2 (fluorite), Fm-3m (225)", "series": ["The residual resistivity of AuAl2 (fluorite) as it loses its order", "The residual resistivity of aluminides with a long-range order of about 0"], "method": "The Kubo–Greenwood formula, summed by our own script on the levels and velocities of plane-wave PAW DFT in VASP 6.6.1, in r²SCAN, PBEsol and LDA, all on structures that PBEsol relaxed at 400 eV on 2×2×2 k-points. Each method has one self-consistent run on each cell, on 8 other inequivalent k-points, at 400 eV, with a Gaussian smearing of 0.1 eV and the PBE PAW datasets Al and Au. The runs have no spin, and no moments were tried. A periodic cell conducts perfectly by itself, so each one's conductivity, as a mean over directions, was summed with an added scattering rate η of 0.1 to 0.5 eV (a Lorentzian's half width), and fitted to 1/(ρ + aη) + cη. The result is the cells' mean ρ, and the extrapolation is our own. The atoms are at rest, so it leaves out phonons, as well as grain boundaries, surfaces, spin–orbit coupling and localisation beyond the cell.", "structures found by": "Three supercells of different shapes each had 138 Al and 69 Au sites. In each, 46 random atoms of each element swapped places. The long-range order is 1 less the shares of each element's sites that hold the other, so that 0 is random. Each cell was shaken and relaxed on the learned potential PET-MAD, and PBEsol then relaxed its atoms and its cell. The disorder is frozen in, and wasn't annealed. We didn't calculate whether the crystal would hold so much, or would hold it in this form, so a real film may instead have other defects, clusters or a second phase.", "our tests": "We compared about 680 of our results with about 3 defects for each 100 sites, in PBEsol, with the dilute limit by another method and program, which they needn't match exactly. In hosts with ample carriers, about 530 defects with no spin gave a median of 0.99 times that limit, with four fifths between 0.78 and 1.22 times, and all between 0.3 and 2.5. Another 70 weak scatterers, whose limit is under 5 µΩ·cm, gave 0.8 to 2.3 times, and 34 that were run with spin 0.2 to 1.9. In semimetals and other hosts with few carriers, 46 gave 0.1 to 3.3 times. That leaves out the cases that we call unresolved and ten whose guests lay in another place, and no larger amount was compared. The functionals share these errors, so their spread is no bound on them.", "lab check": "This method narrowly passed its lab check on crystals. r²SCAN (or PBEsol, for three with moments) was off by a factor of 1.32 on average, where our limit for passing is 1.35, against the measured residual resistivities of 21 crystals with 2 to 26% of vacancies or solutes. It gave 0.6 to 1.3 times the measured value, but 3.5 times for one nitride whose perfect crystal is unstable. It put in the right order all ten pairs that differ only in amount, and whose measured values differ by over 20%. None had interstitials or exchanged atoms, and none was of NiAl, TiN, Ru, Mo, Rh or Ir.", "doubts": ["Some of these results are doubtful; see the notes after them."], "results": {"r²SCAN": {"the residual resistivity, in µΩ·cm": 84.5, "the same from each cell alone, µΩ·cm": [73.5, 96.7, 83.4], "the same from η of 0.2 to 0.6 eV, µΩ·cm": 86.7, "states at the Fermi level, per eV and atom": 0.29, "the perfect crystal's states there": 0.32, "energy over the perfect crystal, eV per atom": 0.312}, "PBEsol": {"the residual resistivity, in µΩ·cm": 77.1, "the same from each cell alone, µΩ·cm": [68.3, 87.8, 75.3], "the same from η of 0.2 to 0.6 eV, µΩ·cm": 78.8, "states at the Fermi level, per eV and atom": 0.31, "the perfect crystal's states there": 0.33, "energy over the perfect crystal, eV per atom": 0.274}, "LDA": {"the residual resistivity, in µΩ·cm": 76.5, "the same from each cell alone, µΩ·cm": [67.8, 87.0, 74.6], "the same from η of 0.2 to 0.6 eV, µΩ·cm": 78.2, "states at the Fermi level, per eV and atom": 0.31, "the perfect crystal's states there": 0.33, "energy over the perfect crystal, eV per atom": 0.29}}, "the methods' range, as % of their mean": 10, "each element's rough share of the states at the Fermi level within the atoms' spheres, in r²SCAN, %": {"Al": 42, "Au": 58}, "the relaxed cells, in PBEsol": {"density, g/cm³": 7.69, "the perfect crystal's density, g/cm³": 7.71, "swelling over the perfect crystal with as many sites, % by volume (unsure by 0.5 points or more)": 0.4, "the largest principal strain of any cell against the perfect crystal, at equal volumes, % (unsure by up to 2 points)": 4.6, "rms move of the atoms from their sites, Å": 0.89, "shortest and typical distance from an atom of the first element to the nearest of the second, Å": {"Au–Au": [2.73, 2.87], "Au–Al": [2.42, 2.54], "Al–Al": [2.56, 2.7]}}, "the first cell": {"vectors, Å": [[6.131, -8.835, 9.001], [-12.271, -8.906, -3.068], [9.116, -8.883, -11.996]], "atoms, Å": [["Al", 0.86, -16.38, -10.71], ["Al", 4.29, -13.4, -8.14], ["Al", -8.21, -10.45, -0.76], ["Al", 4.47, -13.43, -10.96], ["Al", 7.32, -10.49, -7.62], ["Al", 7.94, -10.35, -10.38], ["Al", -3.37, -3.09, -0.77], ["Al", 4.94, -16.2, -5.04], ["Al", 1.12, -19.58, -9.95], ["Al", 7.4, -13.18, -4.66], ["Al", 4.05, -18.6, -7.22], ["Al", 7.23, -13.34, -7.56], ["Al", -1.31, -18.93, -10.93], ["Al", 1.43, -16.25, -7.58], ["Al", 9.42, -12.18, -8.54], ["Al", 7.79, -16.4, -1.39], ["Al", 7.94, -16.62, -4.54], ["Al", 10.72, -13.08, -1.91], ["Al", 1.86, -19.2, -4.79], ["Al", 9.35, -14.51, -6.44], ["Al", 6.69, -19.13, -1.39], ["Al", 4.11, -7.62, -7.93], ["Al", 10.62, -16.05, -2.04], ["Al", 9.38, -18.47, -2.33], ["Al", 1.51, -22.26, -4.88], ["Al", 12.16, -14.38, -3.98], ["Al", -2.07, -13.6, -10.35], ["Al", 1.22, -10.2, -7.7], ["Al", -3.49, -15.39, -12.41], ["Al", -1.67, -16.27, -7.46], ["Al", 1.58, -13.35, -4.05], ["Al", -3.19, -18.18, -8.95], ["Al", 1.43, -13.13, -7.71], ["Al", 4.42, -10.32, -4.38], ["Al", 4.46, -10.4, -7.63], ["Al", -4.57, -16.33, -7.4], ["Al", 2.81, -11.61, -9.5], ["Al", -4.52, -16.26, -10.22], ["Al", -1.7, -13.32, -7.23], ["Al", 6.29, -8.48, -9.21], ["Al", 0.93, -16.06, -5.0], ["Al", -0.46, -18.19, -5.94], ["Al", 4.47, -13.67, -3.93], ["Al", 3.01, -14.54, -6.01], ["Al", -1.89, -16.5, -4.33], ["Al", 5.37, -12.29, -6.03], ["Al", 1.43, -19.7, -1.63], ["Al", -2.53, -8.31, -6.46], ["Al", 4.59, -16.55, -2.14], ["Al", 7.26, -13.56, 0.48], ["Al", 2.15, -17.38, -2.92], ["Al", -2.05, -19.21, -4.12], ["Al", 2.11, -15.7, -0.94], ["Al", 9.13, -10.89, -3.52], ["Al", -7.76, -12.78, -8.04], ["Al", 5.37, -17.22, 0.41], ["Al", -1.2, -22.06, -1.95], ["Al", -4.8, -13.42, -7.18], ["Al", -1.07, -9.58, -4.44], ["Al", -6.22, -14.61, -8.99], ["Al", 1.57, -10.63, -1.22], ["Al", 1.62, -10.18, -4.13], ["Al", 0.1, -11.78, -5.67], ["Al", -2.29, -16.02, -1.57], ["Al", 1.18, -13.85, 1.58], ["Al", -3.71, -18.08, -2.29], ["Al", 4.25, -10.24, 1.32], ["Al", 0.04, -15.37, -2.6], ["Al", -5.23, -15.85, -1.54], ["Al", -5.03, -16.28, -4.29], ["Al", -1.56, -13.26, -1.75], ["Al", 1.16, -16.86, 1.56], ["Al", -0.01, -17.36, -0.79], ["Al", 7.36, -10.39, 3.82], ["Al", 3.55, -14.99, 1.08], ["Al", 5.67, -11.92, -1.18], ["Al", 1.75, -4.5, -4.49], ["Al", 5.83, -15.05, 2.6], ["Al", -2.31, -18.66, 0.72], ["Al", -4.28, -7.44, -4.36], ["Al", 8.84, -12.02, 2.22], ["Al", -5.01, -10.04, -4.01], ["Al", -1.78, -7.05, -1.79], ["Al", -6.8, -11.46, -5.85], ["Al", 1.49, -4.23, -1.46], ["Al", -3.96, -10.68, -6.51], ["Al", -4.22, -13.59, -2.46], ["Al", -1.79, -10.28, 1.26], ["Al", -6.95, -13.7, -3.51], ["Al", -1.44, -10.35, -1.64], ["Al", -2.38, -11.85, -3.93], ["Al", 2.13, -6.64, -2.4], ["Al", -3.75, -11.39, -0.74], ["Al", 4.17, -6.92, -4.13], ["Al", -1.56, -13.59, 1.87], ["Al", 1.54, -10.61, 4.53], ["Al", -3.62, -14.27, 0.11], ["Al", 1.5, -10.09, 1.61], ["Al", 4.32, -7.28, 4.61], ["Al", -0.14, -11.96, 0.27], ["Al", 4.16, -7.13, 1.43], ["Al", 2.38, -8.3, -0.31], ["Al", -6.93, -7.6, -3.55], ["Al", 0.66, -13.14, 6.96], ["Al", -2.28, -17.27, 3.18], ["Al", 5.02, -10.42, 7.57], ["Al", 4.52, -10.45, 4.51], ["Al", -4.7, -16.29, 4.0], ["Al", 3.0, -12.17, 2.8], ["Al", -4.48, -16.64, 1.21], ["Al", -1.51, -13.69, 4.77], ["Al", -10.31, -10.25, -4.61], ["Al", 4.37, -16.13, -10.46], ["Al", -1.54, -4.16, 1.31], ["Al", -5.64, -9.08, -1.41], ["Al", -10.83, -10.56, -1.55], ["Al", -2.91, -4.96, -3.19], ["Al", -4.62, -10.02, 1.62], ["Al", 7.53, -16.09, -7.68], ["Al", -6.17, -12.13, 0.52], ["Al", -1.37, -7.48, 1.42], ["Al", 11.18, -12.5, -6.43], ["Al", -3.22, -8.68, -0.28], ["Al", 1.29, -4.58, 1.32], ["Al", 0.3, -6.4, -0.42], ["Al", -4.32, -13.41, 4.31], ["Al", -5.62, -14.46, 2.25], ["Al", -2.75, -10.85, 3.7], ["Al", 1.41, -7.79, 4.48], ["Al", 1.8, -21.66, -7.84], ["Al", 5.83, -20.33, -5.52], ["Al", 2.35, -5.47, 3.56], ["Al", 5.45, -11.15, -9.98], ["Al", 4.9, -7.37, 7.27], ["Al", 4.48, -22.67, -4.49], ["Al", 3.0, -9.08, 6.27], ["Al", -1.28, -16.73, -13.11], ["Al", 1.13, -13.4, -10.7], ["Au", 2.8, -14.89, -11.93], ["Au", -1.87, -16.44, -10.54], ["Au", 1.52, -19.1, -7.32], ["Au", 4.34, -16.02, -7.59], ["Au", -1.1, -19.21, -8.2], ["Au", 6.18, -14.73, -9.41], ["Au", 4.27, -18.49, -4.17], ["Au", 3.41, -20.9, -6.02], ["Au", 6.43, -17.85, -6.31], ["Au", 9.94, -13.22, -4.32], ["Au", 5.4, -20.9, -2.84], ["Au", 1.47, -22.49, -1.85], ["Au", 4.05, -18.88, -1.23], ["Au", -0.21, -14.71, -8.89], ["Au", 4.24, -14.14, -1.32], ["Au", 7.67, -10.09, -1.45], ["Au", 7.02, -10.52, -4.95], ["Au", 0.09, -20.59, -3.67], ["Au", 7.93, -12.91, -2.05], ["Au", -1.45, -19.38, -1.6], ["Au", 6.44, -15.1, -3.15], ["Au", 7.6, -16.21, 1.2], ["Au", 0.17, -19.47, 0.85], ["Au", 9.47, -14.54, -0.29], ["Au", -1.43, -10.49, -7.18], ["Au", 1.57, -7.05, -4.79], ["Au", -3.37, -12.01, -8.73], ["Au", -0.89, -13.9, -4.59], ["Au", -3.27, -14.94, -5.75], ["Au", 4.51, -7.05, -1.22], ["Au", 5.58, -8.18, -5.95], ["Au", -4.72, -12.57, -4.74], ["Au", 2.89, -9.16, -6.09], ["Au", 1.14, -13.37, -1.39], ["Au", 4.23, -9.84, -1.22], ["Au", 3.16, -11.85, -2.79], ["Au", 5.89, -8.64, -3.08], ["Au", 5.07, -13.09, 4.16], ["Au", 4.91, -12.93, 1.24], ["Au", 6.8, -10.89, 1.28], ["Au", -1.81, -16.08, 0.95], ["Au", -7.68, -10.04, -3.99], ["Au", -1.7, -7.1, -4.39], ["Au", 1.44, -7.24, 1.77], ["Au", -7.81, -13.59, -1.05], ["Au", 0.33, -8.61, -2.38], ["Au", 3.83, -4.56, -2.6], ["Au", -3.82, -12.42, 1.86], ["Au", 1.21, -13.21, 4.32], ["Au", -0.23, -15.4, 3.19], ["Au", 5.64, -8.66, 2.9], ["Au", -7.9, -7.97, -1.26], ["Au", 6.55, -11.51, 5.89], ["Au", -6.02, -11.57, -2.05], ["Au", -9.23, -11.98, -2.86], ["Au", -4.37, -6.82, -1.78], ["Au", -1.21, -4.34, -1.26], ["Au", 2.66, -17.61, -9.34], ["Au", 7.4, -19.05, -3.85], ["Au", -0.87, -11.3, 5.29], ["Au", 10.44, -16.24, -4.74], ["Au", -0.39, -9.24, 3.19], ["Au", -7.92, -13.5, 1.81], ["Au", 7.26, -22.23, -4.57], ["Au", -3.26, -15.27, 5.79], ["Au", 12.01, -18.28, -2.94], ["Au", 13.31, -15.9, -2.22], ["Au", 10.06, -19.33, -4.82], ["Au", -11.97, -8.84, -3.05]]}, "notes_on_the_results": {"doubts": ["In the relaxation up to 56% of a cell's atoms on sites moved by over 0.6 Å, so the lattice has partly rebuilt itself, and the name says only how it began.", "A cell changed its shape by 5%, which a film's surroundings might not allow.", "A relaxation stopped early, with forces of up to 0.60 eV/Å and pressures of up to 0.1 GPa."]}, "run_times": ["relaxations with the learned potential PET-MAD, and not DFT, 4 runs (207 atoms): 21 to 873 s each on 4 vCPUs (Intel Xeon).", "PBEsol relaxation, in VASP, 13 runs (207 atoms): 376 to 8,157 s each on 32 vCPUs (AMD EPYC, Intel Xeon).", "r²SCAN single point with optical matrix elements, in VASP, 6 runs (207 atoms): 2,071 to 3,749 s each on 32 vCPUs (AMD EPYC, Intel Xeon).", "PBEsol single point with optical matrix elements, in VASP, 6 runs (207 atoms): 1,274 to 1,583 s each on 32 vCPUs (AMD EPYC).", "LDA single point with optical matrix elements, in VASP, 6 runs (207 atoms): 1,201 to 1,751 s each on 32 vCPUs (AMD EPYC, Intel Xeon)."]}